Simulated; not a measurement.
{"formula": "Ta3V2W3", "space_group": "Immm", "property": "magnetic ground state among collinear orders", "method": {"name": "r²SCAN", "program": "dft", "known_error": "On metals of V to Ni other than oxides and halides in our tests, it told rightly whether a magnet has a net moment or is an antiferromagnet in 82 of 96, made strong magnets' net moments 14% too large on average, and gave moments to 13 of 22 that have no magnetic order. Its competing phases and elements may have used any of our builds. Put on one zero, their energies agreed within 0.13 meV per atom in nine of ten, but about one magnetic run in fifty ended in another state."}, "notes": ["The moments are spins alone, and a site's is that within a sphere whose radius is about 0.4 of its atom's shortest bond.", "The values with spin–orbit coupling rest on a further run, with no atom moved and the spins started along c. All the others leave it out.", "Plain r²SCAN's moments in the antiferromagnetic metals that we tested were about right where the measured ones are large, but 1 to 2 μB too high where those are about 2 μB or less. Plain r²SCAN also gives moments, small or large, to many metals that have no magnetic order."], "caution": "Some of these results are doubtful; see the notes after them.", "values": {"magnetic_order": "antiferromagnetic", "kind_of_order_is_decided_in_this_method": false, "net_moment_μB_per_formula_unit": 0.0, "site_moments_μB": {"V": [0.42, -0.42]}, "with_spin_orbit": {"sizes_of_spin_moments_μB": {"V": 0.45}}, "without_it_on_the_same_k_points": {"sizes_of_spin_moments_μB": {"V": 0.42}}, "list_of_orders": [{"order": "the ground state's order (spins opposed in half of the V–V pairs at 2.78 Å and all at 8.68 Å)", "energy_meV_per_magnetic_atom": -1.5}, {"order": "no moments", "energy_meV_per_magnetic_atom": 0}]}, "structure": {"cell": {"a": 3.196, "b": 4.544, "c": 17.685}, "sites": [["Ta", "2a", 0, 0, 0], ["Ta", "4j", 0.5, 0, 0.3715], ["V", "4i", 0, 0, 0.2462], ["W", "2c", 0.5, 0.5, 0], ["W", "4j", 0.5, 0, 0.1319]], "relaxed_in": "r²SCAN", "starting_structure": "a calculated one from the Alexandria database"}, "ground_state": {"method": "r²SCAN", "program": "dft", "energy_above_hull_meV_per_atom": 83}, "notes_on_the_results": {"notes": ["By their coarse meshes of k-points, the list's energies can be several meV off.", "The magnetic order is undecided, since the lowest states are too close to rank with confidence. The values are for one of them. Spins are opposed in half of the V–V pairs at 2.78 Å and in all at 3.20 Å. Only some starts reach its moments, and DFT often gives such a metal moments that the real one lacks, so this one's may not be real.", "This is the lowest state found from 13 collinear starts. The list's distances and energies, per V, are from rougher runs with fewer k-points, on the structure relaxed from parallel spins. With the two compared states relaxed and with the full k-points, this state lies 0.9 meV per V below the state without moments."]}}